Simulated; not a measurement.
{"formula": "Cu3TaTe4", "space_group": "P-43m", "property": "Seebeck coefficient against doping and temperature", "of": {"carriers": "holes"}, "method": {"name": "Boltzmann equation at a constant relaxation time, on HSE06's bands with spin–orbit coupling, as our own script fitted them to its levels and r²SCAN's", "program": "The DFT code and BoltzTraP2 26.3.1", "known_error": "In our only tests with gaps over 1 eV in r²SCAN, on three oxides and TiCoSb, whose gaps reach 2.2 eV, it fell short of all 14 measured coefficients, typically by a third."}, "notes": ["BoltzTraP2 interpolated the bands from 104 k-points that symmetry leaves distinct, and misses further points near the edges by about 2 meV.", "Each mass is that of one parabolic band with as many holes and the same conductivity or Seebeck coefficient.", "While one sign of carrier conducts, the coefficient depends on how the relaxation time changes with energy, and not on its length. The second set of values has scattering in proportion to the density of states, which in doped crystals missed measurements by more, nearly always falling short, and sometimes had the wrong sign.", "The highest power factor is sought among the dopings of 10¹⁷ to 10²¹ per cm³ that give the coefficient the carriers' own sign, and leave the Fermi level within 0.5 eV of the gap.", "Doping only moves the Fermi level in the static crystal's bands, which is crude at 10²¹ per cm³. Phonon drag and polarons are left out, and whether the crystal can be so doped or so heated isn't calculated.", "The remaining notes are on the crystal's structure and ground state.", "r²SCAN+rVV10 puts Cu's and Ag's filled d levels too high, so such a compound's gap is typically 0.6 to 1.1 eV too narrow, and can close."], "caution": "Some of these results are doubtful; see the notes after them.", "structure": {"cell": {"a": 5.902}, "sites": [["Cu", "3c", 0, 0.5, 0.5], ["Ta", "1b", 0.5, 0.5, 0.5], ["Te", "4e", 0.2408, 0.2408, 0.2408]], "relaxed_in": "r²SCAN+rVV10", "starting_structure": "a calculated one from the Materials Project"}, "values": {"net_doping_per_cm3": [1e+18, 1e+19, 1e+20, 1e+21], "seebeck_coefficient_microvolt_per_K": {"300 K": [442, 250, 98, 35], "600 K": [547, 351, 173, 67], "900 K": [615, 418, 232, 98]}, "seebeck_coefficient_with_scattering_by_density_of_states_microvolt_per_K": {"300 K": [384, 194, 53, -10], "600 K": [477, 281, 107, -6], "900 K": [535, 338, 151, 9]}, "conductivity_over_relaxation_time_1e18_per_ohm_m_s": {"300 K": [0.063, 0.62, 5.6, 38], "600 K": [0.056, 0.55, 5.2, 35], "900 K": [0.048, 0.48, 4.5, 31]}, "undoped_seebeck_coefficient_microvolt_per_K": {"900 K": 398}, "undoped_seebeck_coefficient_with_scattering_by_density_of_states_microvolt_per_K": {"900 K": 792}, "undoped_conductivity_over_relaxation_time_1e18_per_ohm_m_s": {"900 K": 0.00061}, "undoped_carriers_of_each_sign_per_cm3": {"900 K": 9000000000000000.0}, "fermi_level_below_the_valence_band_top_eV": {"300 K": [-0.07, 0.0, 0.1, 0.36], "600 K": [-0.2, -0.08, 0.07, 0.34], "900 K": [-0.36, -0.18, 0.02, 0.3]}, "conductivity_mass_in_electron_masses": {"300 K": [0.45, 0.45, 0.51, 0.75], "600 K": [0.51, 0.51, 0.55, 0.8], "900 K": [0.59, 0.59, 0.63, 0.9]}, "seebeck_mass_in_electron_masses": {"300 K": [0.67, 0.68, 0.76, 1.2], "600 K": [0.76, 0.76, 0.81, 1.2], "900 K": [0.86, 0.86, 0.9, 1.2]}, "highest_power_factor_over_relaxation_time_1e10_W_per_m_K2_s": {"300 K": 5.3, "600 K": 17, "900 K": 31}, "doping_at_that_power_factor_per_cm3": {"300 K": 8e+19, "600 K": 3e+20, "900 K": 5e+20}, "seebeck_coefficient_at_that_power_factor_microvolt_per_K": {"300 K": 109, "600 K": 115, "900 K": 128}, "gap_of_these_bands_eV": 1.58}, "ground_state": {"method": "r²SCAN+rVV10", "program": "dft", "energy_above_hull_meV_per_atom": 0, "magnetic_order": "none"}, "notes_on_the_results": {"notes": ["The bands are r²SCAN's, corrected by a fit to HSE06's own levels at 34 k-points. Near the edges the fit misses a point that is left out of it by about 5 meV, on average.", "The bands have a gap of 1.58 eV, against a gap of 1.17 eV in r²SCAN with spin–orbit coupling.", "Within 0.3 eV of their top, the valence bands have maxima at R (one valley, shared by 2 bands). Valleys with a barrier of under 15 meV between them count as one.", "The undoped values hang on the gap, and the coefficient above all on the assumption that electrons and holes have the same relaxation time. At 900 K they hold only for a perfect crystal, since a real one's defects can outnumber so few carriers. At 900 K the coefficient can be tens of μV/K off, since the sums count no state over 18 kT from the Fermi level. At 300 and 600 K the gap is too wide for the sums to give them."]}, "run_times": {"this_property": ["r²SCAN single point, 2 runs (8 atoms): 4 s (54 k-points) and 7 s (256 k-points) on 4 vCPUs (AMD EPYC).", "r²SCAN single point with band energies, 2 runs (8 atoms, 54 k-points): 8 s (bands at 19 k-points) and 13 s (bands at 29 k-points) on 4 vCPUs (AMD EPYC).", "r²SCAN+SOC single point with band energies, 3 runs (8 atoms, 54 k-points): from 34 s (bands at 19 k-points) to 1.7 min (bands at 33 k-points) on 16 vCPUs, summing to 3.5 min.", "r²SCAN+SOC single point with band energies, 3 runs (8 atoms, 54 k-points): from 66 s (bands at 11 k-points) to 79 s (bands at 4 k-points) on 4 vCPUs, summing to 3.6 min.", "Gaussian-process model of a hybrid's correction to the bands, 3 runs: 2 to 3 s each on 4 vCPUs (Intel Xeon), summing to 7 s.", "HSE06+SOC single point with band energies, 3 runs (8 atoms, 3×3×3 k-mesh, light settings): from 4.1 min (bands at 9 k-points) to 11 min (bands at 12 k-points) on 16 vCPUs, summing to 24 min.", "BoltzTraP2, band interpolation and Boltzmann transport (8 atoms, 16 bands, 104 irreducible k-points): 5 s on 4 vCPUs (Intel Xeon).", "BoltzTraP2, band interpolation and search for valleys (8 atoms, 16 bands, 104 irreducible k-points): 3 s on 4 vCPUs (Intel Xeon).", "Together these used 7.7 vCPU-hours."]}}